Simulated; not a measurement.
{"formula": "Mg2RuGa6", "space_group": "P-3m1", "property": "plasma frequency and Fermi velocity", "method": {"name": "r²SCAN", "program": "The DFT code and BoltzTraP2 26.3.1", "known_error": "In our tests on 28 metals, its plasma frequencies missed the measured ones by 13% in the median and were mostly too high, most of all in the magnets Fe and FeSn, at 1.7 and 2.6 times the measured."}, "notes": ["BoltzTraP2 interpolated the bands from 2839 irreducible k-points. The sums over the Fermi surface are at 300 K, without spin–orbit coupling. The plasma frequency is Drude's, unscreened. All electrons are taken to have one mean free path λ, which isn't calculated. Correlations that make electrons heavier are left out."], "structure": {"cell": {"a": 5.308, "c": 6.305}, "sites": [["Mg", "2d", "1/3", "2/3", 0.0675], ["Ru", "1a", 0, 0, 0], ["Ga", "6i", 0.1679, 0.8321, 0.6736]], "relaxed_in": "r²SCAN", "starting_structure": "a calculated one from the Alexandria database"}, "values": {"plasma_frequency_eV": 4.13, "rms_fermi_velocity_1e5_m_per_s": 6.46, "resistivity_times_mean_free_path_1e-16_ohm_m2": 20.0, "lowest_plasma_frequency_eV": 3.92, "highest_plasma_frequency_eV": 4.24, "resistivity_times_mean_free_path_along_best_axis_1e-16_ohm_m2": 19.4, "resistivity_times_mean_free_path_along_worst_axis_1e-16_ohm_m2": 20.3}, "ground_state": {"method": "r²SCAN", "program": "dft", "energy_above_hull_meV_per_atom": 85, "magnetic_order": "none"}, "notes_on_the_results": {"notes": ["The plasma frequency is 4.24 eV in the ab plane and 3.92 along c, with a root mean square of 4.13. On their own k-mesh, these sums have 0.27 states per eV and atom at the Fermi level.", "The resistivity times λ is 20.3 × 10⁻¹⁶ Ω m² in the ab plane and 19.4 along c, with a harmonic mean of 20.0."]}, "run_times": {"this_property": ["r²SCAN single point with band energies (9 atoms, 448 k-points, bands at 62 k-points): 22 s on 4 vCPUs (Intel Xeon).", "r²SCAN single point with band energies, 9 runs (9 atoms, 448 k-points): from 5 s (bands at 165 k-points) to 30 s (bands at 1,124 k-points) on 16 vCPUs, summing to 2.0 min.", "BoltzTraP2, band interpolation and Boltzmann transport, 5 runs (9 atoms, 5 bands): from 7 s (62 irreducible k-points) to 56 s (2,839 irreducible k-points) on 4 vCPUs (AMD EPYC), summing to 93 s.", "Together these used 40 vCPU-minutes."]}}